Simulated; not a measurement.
{"fragment": "RhH(PF3)4", "formula": "RhP4HF12", "covered_by": "P*, 8 in the cell, or 5.1 a nm²", "face": "Rh(111)", "about": "Part of a network of reactions for the thermal atomic layer deposition of Rh on itself. The slab was cut from the crystal at rev-vdW-DF2's lattice (a = 3.811 Å), and is 6.6 Å thick, with its lowest 50% of atoms held. In rev-vdW-DF2's tests of this slab with Cl, CO and an adatom, a finer k-mesh than the energies' moved an energy of adsorption by up to 0.01 eV (0.6%), a wider cell (where the site was the same) by 0.04 eV (2.1%), and more held layers by 0.06 eV (3.0%), where the percentages are of those energies' mean size. The clean slab has no moment in rev-vdW-DF2, but r²SCAN+rVV10 has a magnetic state that is 3 meV an atom lower, which isn't used.", "method": "Plane-wave PAW DFT in our DFT code. rev-vdW-DF2 made the structures and vibrations, from starts that learned potentials proposed, and r²SCAN+rVV10, optB88-vdW and RPBE are single points on those structures. optB88-vdW is close kin to rev-vdW-DF2, so their agreement shows little. RPBE has no dispersion, so it binds large fragments too weakly, to the slab and to each other. A star marks what is adsorbed. Energies are electronic, with no zero-point energy unless they say so. PET-MAD ran with D3 dispersion. The slab is Rh100, with its lowest 50 atoms held, in a cell of 1.57 nm² by 27.5 Å, with a dipole correction. Its k-mesh is 2×2 shifted for structures and 3×3 for energies, which are extrapolated from a Gaussian smearing of 0.2 eV. Each energy had a search for lower electronic states. rev-vdW-DF2's also tested for a magnet, and the other methods have spin only where it found one. In a bond or a structure the slab's atoms are marked (s) and the layer's (l), and z is from the slab's highest atom under the layer alone. Atoms count as bonded within 1.22 times the sum of their covalent radii plus 0.1 Å, and hollows of different stacking aren't told apart. Wavenumbers are with the slab held still, so by the reduced mass the stretch of a bond to one of its atoms is too low, by up to about half where that atom is much the lighter. The layer is held still too, so the stretch of a heavy atom's bond to one of its light atoms can be several times too low. The layer serves as the surface. Its atoms stay near their places in the lowest arrangement found in which all touch the slab, and none of the slab's moves by over about 1.8 Å. Each energy is taken against that layer alone. Whatever the equation names is added to the whole layer. Whether such a layer would form, or last at a process's temperature, isn't tested here.", "the_layer_alone_in_rev-vdW-DF2": {"copies_by_their_bonds": {"P to 3 Rh": 8}}, "known_errors": ["Against 9 binding energies of H, O and small molecules on Ru, Rh and Ir, derived from measurements, the mean absolute error was 0.33 eV (29% of the mean size) in rev-vdW-DF2, 0.49 (43%) in r²SCAN+rVV10, 0.33 (29%) in optB88-vdW and 0.29 (25%) in RPBE. In rev-vdW-DF2, all of them were too strong. RPBE's error is mostly that of NH₃ and two alkanes, which it binds too weakly or not at all. In rev-vdW-DF2, 7 differences between them of over 0.2 eV (0.61 on average) were 25% off, and 100% had the right sign. So rev-vdW-DF2 missed our pass mark (0.2 eV and 25%, with differences under 50% off and 85% right in sign). Trends between faces are barely tested. No measured case had a halogen, a precursor or a large ligand, or was on Mo or a compound.", "In all 26 whole reactions that were checked against tabulated enthalpies (of metal halides, carbonyls and RuO₄), all four methods put the way from the gaseous precursor to the film too far uphill, by a mean 1.6 to 1.9 eV a molecule (47% to 57% of the mean size). Their spread doesn't show this error, and how it's shared among the steps is unknown.", "That check is of clean faces. Among spectators only two values were checked, water's binding among O on Ru and CO's barrier to burning among O on Rh (with 0.44 of a layer, against the measured 0.5), and the mean absolute error was 0.18 eV (20% of the mean size) in rev-vdW-DF2, 0.33 (37%) in r²SCAN+rVV10, 0.18 (21%) in optB88-vdW and 0.27 (30%) in RPBE. These are too few for a pass.", "A lower arrangement may exist. A fragment that is no step's reactant has seldom had such a start.", "Of 161 random states and tops on covered faces, a search twice as long from another seed found one lower by over 0.1 eV for 29 (18%), by 1.12 eV at most, and only a higher one for 25. It found one for 1 of the 2 that had none.", "In 14 random cases with no spin in the narrower cells, VASP's r²SCAN+rVV10 gave the saddles' heights over their two ends within 0.008 eV of this program's on average (1.0% of their mean size), and 0.04 eV at worst."], "search": "The learned potential PET-MAD relaxed 112 starts, and then 96 changes to the lowest. The starts brought the free molecule down onto the layer, so a lower form may lie behind a barrier. Another learned potential relaxed the lowest again, with more starts. DFT relaxed 4 of the proposed structures.", "reaction": "RhH(PF3)4(g) → RhH(PF3)4*", "its_energy_eV": {"covered": {"rev-vdW-DF2": -0.55, "r²SCAN+rVV10": -0.72, "optB88-vdW": -0.78, "RPBE": 0.33, "signs": "differ, but only by RPBE's"}}, "in_rev-vdW-DF2": {"bonded": "no bond to the slab", "bonded_on_the_clean_face": "Rh to 3 Rh; P to 1 Rh (×3); H to 3 Rh", "bonds_to_the_slab_Å": "none, and the nearest contact is 3.28 Å", "own_bonds_Å": {"Rh1–P3": 2.23, "F2–P3": 1.58, "P3–F4": 1.58, "P3–F5": 1.58, "Rh1–P7": 2.24, "F6–P7": 1.58, "P7–F8": 1.58, "P7–F9": 1.58, "Rh1–P11": 2.23, "F10–P11": 1.58, "P11–F12": 1.58, "P11–F13": 1.58, "Rh1–P15": 2.25, "F14–P15": 1.57, "P15–F16": 1.57, "P15–F17": 1.57, "Rh1–H18": 1.61}, "bader_charge_e": -0.08, "bader_charges_e": {"Rh1": -0.13, "F2": -0.81, "P3": 2.42, "F4": -0.8, "F5": -0.79, "F6": -0.8, "P7": 2.42, "F8": -0.81, "F9": -0.79, "F10": -0.79, "P11": 2.43, "F12": -0.79, "F13": -0.79, "F14": -0.79, "P15": 2.43, "F16": -0.79, "F17": -0.81}, "work_function_eV": {"the_layer_alone": 5.33, "with_it": 5.32}, "wavenumbers_cm-1": "8 10 15 19 22 23 26 30 35 39 44 47 62 66 68 157 159 160 191 192 195 199 206 207 253 256 279 331 341 343 344 346 360 363 366 471 475 479 499 638 646 791 799 808 816 821 822 828 836 844 850 855 888 1976", "structure_Å": "Rh1 0.00 0.00 5.56; F2 2.02 -1.91 3.72; P3 0.83 -1.91 4.75; F4 -0.14 -2.90 3.99; F5 1.42 -2.96 5.77; F6 -2.94 -0.23 4.06; P7 -1.96 0.76 4.80; F8 -2.04 1.97 3.79; F9 -3.00 1.29 5.86; F10 -0.71 0.94 8.63; P11 0.48 0.51 7.68; F12 1.09 -0.61 8.61; F13 1.49 1.67 8.03; F14 2.82 1.67 5.18; P15 1.40 1.44 4.54; F16 0.97 2.94 4.37; F17 1.86 1.15 3.07; H18 -0.98 -1.04 6.29"}, "notes": ["RhH(PF3)4* is bound differently on the clean face (Rh to 3 Rh; P to 1 Rh (×3); H to 3 Rh), so the two faces' values are of unlike states."], "run_times": ["a search for a fragment's layers with the learned potential PET-MAD (133 atoms): 5,435 s on 16 vCPUs (AMD EPYC).", "anneals by molecular dynamics, and relaxations with a learned potential, and not DFT (108 atoms): 117 s on one shared H100.", "relaxations with a learned potential, and not DFT, 2 runs (108 to 126 atoms): 1 to 47 s each on one shared H100.", "rev-vdW-DF2 relaxation of a slab in our DFT code, 8 runs (108 to 126 atoms): 83 to 2,073 s each on 16 vCPUs (AMD EPYC, Intel Xeon).", "rev-vdW-DF2 single point on a slab in our DFT code, with a search for lower electronic states, 4 runs (108 to 126 atoms): 220 to 2,054 s each on 16 vCPUs (AMD EPYC, Intel Xeon).", "a search for a fragment's poses with the learned potential PET-MAD (126 atoms): 2,059 s on 16 vCPUs (Intel Xeon).", "r²SCAN+rVV10 single point on a slab in our DFT code, with a search for lower electronic states, 2 runs (108 to 126 atoms): 463 to 1,189 s each on 16 vCPUs (AMD EPYC, Intel Xeon).", "optB88-vdW single point on a slab in our DFT code, with a search for lower electronic states, 2 runs (108 to 126 atoms): 215 to 218 s each on 16 vCPUs (Intel Xeon).", "RPBE single point on a slab in our DFT code, with a search for lower electronic states, 2 runs (108 to 126 atoms): 83 to 134 s each on 16 vCPUs (AMD EPYC, Intel Xeon).", "rev-vdW-DF2 force constants of an adsorbate by finite differences in our DFT code, 3 runs (126 atoms): 1,321 to 1,562 s each on 16 vCPUs (AMD EPYC)."]}